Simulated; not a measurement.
{"formula": "Rb3K5Br8", "space_group": "R-3m", "property": "spin–orbit splittings at the band edges", "method": {"name": "r²SCAN with spin–orbit coupling", "program": "dft", "known_error": "In our tests on 11 semiconductors with no atom heavier than tellurium, r²SCAN's split-off energies were typically 5% under the measured ones (in Carrier and Wei, arXiv:cond-mat/0403409), while its gaps are usually too narrow, and its spin splittings have had only one test against measurement (Sakano et al., arXiv:1205.3005)."}, "notes": ["The bands, and so the gap, were made self-consistent with spin–orbit coupling, with no atom moved.", "The crystal has an inversion, which with time reversal keeps every level twofold, so no band's spins are split.", "The remaining notes are on the crystal's structure and ground state.", "The gap of a halide in r²SCAN+rVV10 is typically 25 to 35% too narrow, by our tests."], "caution": "Some of these results are doubtful; see the notes after them.", "values": {"r²SCAN_gap_without_the_coupling_eV": 5.06, "r²SCAN_gap_with_the_coupling_eV": 4.9, "valence_top_at": "Γ", "conduction_bottom_at": "Γ", "valence_spin_splitting_meV": 0, "valence_spin_splitting_coefficient_α_eV_Å": 0, "conduction_spin_splitting_meV": 0, "conduction_spin_splitting_coefficient_α_eV_Å": 0}, "structure": {"cell": {"a": 9.409, "c": 23.094}, "sites": [["Rb", "9d", 0.5, 0, 0.5], ["K", "3a", 0, 0, 0], ["K", "3b", 0, 0, 0.5], ["K", "9e", 0.5, 0, 0], ["Br", "6c", 0, 0, 0.2544], ["Br", "18h", 0.1638, 0.8362, 0.5862]], "relaxed_in": "r²SCAN+rVV10", "starting_structure": "a calculated one from the Alexandria database"}, "ground_state": {"method": "r²SCAN+rVV10", "program": "dft", "energy_above_hull_meV_per_atom": 4, "magnetic_order": "none"}, "notes_on_the_results": {"notes": ["Without the coupling, the valence edge at Γ has three levels within 3.7 meV. With it, the second pair of levels there lies 2.5 meV lower than the first, and the third 233 meV lower. The closest fit to one threefold level has a split-off energy of 232 meV. That doesn't count as a value, since without the coupling another level lies only 226 meV beyond them, and may be among those pairs.", "Without the coupling, the conduction edge isn't a threefold level that lies clear of the other bands, so it gets no split-off energy."]}, "run_times": {"this_property": ["r²SCAN single point, 2 runs (16 atoms): 19 s (16 k-points) and 21 s (4×4×4 k-mesh) on 4 vCPUs (Intel Xeon).", "r²SCAN single point with band energies (16 atoms, 16 k-points, bands at 30 k-points): 8 s on 16 vCPUs (AMD EPYC).", "r²SCAN single point with band energies (16 atoms, 16 k-points, bands at 3 k-points): 11 s on 4 vCPUs (Intel Xeon).", "r²SCAN+SOC single point with band energies (16 atoms, 16 k-points, with a search for the band edges over many further k-points): 8 s on 16 vCPUs (AMD EPYC).", "Together these used 7.7 vCPU-minutes."]}}